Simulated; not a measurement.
{"material": "amorphous La₀.₉Al₀.₁O₁.₅ on 3C-SiC", "family": "amorphous insulators on silicon, germanium and other cubic channels", "design": {"channel": "3C-SiC", "host": "La", "guest": "Al", "share": 0.1, "nitrogen": 0}, "what": "one periodic stack of amorphous La₀.₉Al₀.₁O₁.₅ and 3C-SiC(001), with two interfaces", "formula": "Al3La27C60O65Si70", "method": "A stack is periodic, with two abrupt interfaces on 3C-SiC(001), and has no native oxide, interlayer, hydrogen or fixed charge. Both of the channel's faces end in Si. The insulator has just enough extra anions to take the electrons of the faces' cut bonds. The insulator was melted and quenched between the faces by the learned potential PET-MAD, with every mass set to 25 u, under restraints that keep the channel whole, its back bonds free of anions, the anions apart and the film unpolarised. Then r²SCAN relaxed it for up to about eight steps at one k-point, with the channel's inner planes held, and lined up the two sides by the potentials at their atoms. The insulator's edges are medians over 6 cells of the glass alone, which PET-MAD quenched and r²SCAN relaxed. They are from PBE0 with 1/ε∞ of exact exchange, in one snapshot of PET-MAD's zero-point and 300 K vibrations. The channel's edges are HSE06's at r²SCAN's lattice, with the valence edge raised as spin–orbit coupling raises r²SCAN's. The code is our DFT code, but for the channel's lattice and spin–orbit shift and the glass's ε∞, which are VASP's.", "check_against_measurements": {"summary": "This method failed its check, against internal photoemission from one group on 12 channels and photoemission from seven groups on silicon. Between channels, a change in the insulator's conduction edge over the channel's valence edge was 0.68 eV off (root mean square), where 0.5 was allowed and predicting no change gives 0.70. A change of insulator was 0.69 eV off for electrons, against 0.64, and 0.87 for holes, against 0.92. Without silica, both were about twice as far off as predicting no change. Against internal photoemission, the conduction edges of insulators other than silica lay 0.5 eV too low on silicon, on average, and 0.5 eV too high on germanium. Barriers for holes were 0.7 eV too high on average, and Al₂O₃'s and HfO₂'s on silicon 0.9 to 2.3 eV too high. Nine of the alloy channels weren't compared, SiGe among them. The channel's gap, which the barrier for electrons subtracts, is unchecked, as are the density, the permittivity and the bonds.", "properties": {}}, "caveats": ["The potential feels no long-range field, and it sets where the ions near the interface end up, and so the interface's dipole. Melting eight pairs again in r²SCAN moved their mean barriers by up to 0.7 eV, and the standard errors leave that out.", "A stack has a gap if r²SCAN gives it over 0.3 eV at its one k-point. The others are averaged in, and the mean is unsound if they are the majority.", "By our own rule, a cell is partly crystallised if its cations' strongest Bragg peak is over half a perfect crystal's. Glassy ones have 0.15 to 0.4 of it, and some lie between.", "The hybrid's gaps of these glasses can miss those of real films by about 2 eV either way. Silica's is 9.9 eV against a measured 8.9 (Afanas'ev and Stesmans, 2000)."], "this_stack": {"electron_barrier_ev": 3.457, "hole_barrier_ev": -0.4, "r2scan_gap_at_one_k_point_ev": 1.478}, "mean_of_all_stacks": {"electron_barrier_ev": 2.943, "hole_barrier_ev": 0.115, "percent_with_a_gap": 100.0}, "partly_crystallised": false, "strongest_bragg_peak_of_the_cations": 0.341, "mean_atom_of_the_channel_faces": {"bonds_to_insulator_anions": 2.0, "bonds_to_insulator_cations": 0.0, "bonds_along_the_face": 0.0, "share_with_under_four_bonds": 0.0}, "largest_force_left_ev_angstrom": 0.501, "quench_ps": 13.8, "structure_from_learned_potential": {"lattice_angstrom": [[8.708, 4.354, 0.0], [-4.354, 8.708, 0.0], [0.0, 0.0, 31.988]], "sites_fractional": [["Si", 0.9811, 0.9949, 0.4045], ["Si", 0.267, 0.0862, 0.4113], ["Si", 0.2082, 0.4005, 0.4066], ["Si", 0.5025, 0.4996, 0.4069], ["Si", 0.3963, 0.8012, 0.4063], ["Si", 0.6917, 0.8988, 0.4073], ["Si", 0.6301, 0.217, 0.4151], ["Si", 0.9218, 0.3058, 0.4042], ["Si", 0.802, 0.601, 0.4065], ["Si", 0.1004, 0.6994, 0.4056], ["C", 0.2503, 0.2447, 0.3759], ["C", 0.3416, 0.9502, 0.3751], ["C", 0.4502, 0.65, 0.3745], ["C", 0.5569, 0.3486, 0.3763], ["C", 0.6474, 0.0569, 0.3781], ["C", 0.7474, 0.7501, 0.3745], ["C", 0.8557, 0.4536, 0.3735], ["C", 0.9496, 0.1498, 0.3722], ["C", 0.0449, 0.847, 0.3733], ["C", 0.1529, 0.5499, 0.3739], ["Si", 0.1019, 0.1992, 0.3392], ["Si", 0.1971, 0.8992, 0.3393], ["Si", 0.3015, 0.6001, 0.3394], ["Si", 0.4029, 0.2961, 0.3415], ["Si", 0.4964, 0.0041, 0.3418], ["Si", 0.5989, 0.6998, 0.3396], ["Si", 0.7021, 0.4003, 0.3399], ["Si", 0.7965, 0.1014, 0.3399], ["Si", 0.897, 0.7984, 0.3391], ["Si", 0.0031, 0.5017, 0.339], ["C", 0.15, 0.05, 0.3063], ["C", 0.45, 0.15, 0.3063], ["C", 0.35, 0.45, 0.3063], ["C", 0.65, 0.55, 0.3063], ["C", 0.55, 0.85, 0.3063], ["C", 0.85, 0.95, 0.3063], ["C", 0.75, 0.25, 0.3063], ["C", 0.05, 0.35, 0.3063], ["C", 0.95, 0.65, 0.3063], ["C", 0.25, 0.75, 0.3063], ["Si", 0.0, 0.0, 0.2722], ["Si", 0.3, 0.1, 0.2722], ["Si", 0.2, 0.4, 0.2722], ["Si", 0.5, 0.5, 0.2722], ["Si", 0.4, 0.8, 0.2722], ["Si", 0.7, 0.9, 0.2722], ["Si", 0.6, 0.2, 0.2722], ["Si", 0.9, 0.3, 0.2722], ["Si", 0.8, 0.6, 0.2722], ["Si", 0.1, 0.7, 0.2722], ["C", 0.25, 0.25, 0.2382], ["C", 0.35, 0.95, 0.2382], ["C", 0.45, 0.65, 0.2382], ["C", 0.55, 0.35, 0.2382], ["C", 0.65, 0.05, 0.2382], ["C", 0.75, 0.75, 0.2382], ["C", 0.85, 0.45, 0.2382], ["C", 0.95, 0.15, 0.2382], ["C", 0.05, 0.85, 0.2382], ["C", 0.15, 0.55, 0.2382], ["Si", 0.1, 0.2, 0.2042], ["Si", 0.2, 0.9, 0.2042], ["Si", 0.3, 0.6, 0.2042], ["Si", 0.4, 0.3, 0.2042], ["Si", 0.5, 1.0, 0.2042], ["Si", 0.6, 0.7, 0.2042], ["Si", 0.7, 0.4, 0.2042], ["Si", 0.8, 0.1, 0.2042], ["Si", 0.9, 0.8, 0.2042], ["Si", 1.0, 0.5, 0.2042], ["C", 0.15, 0.05, 0.1701], ["C", 0.45, 0.15, 0.1701], ["C", 0.35, 0.45, 0.1701], ["C", 0.65, 0.55, 0.1701], ["C", 0.55, 0.85, 0.1701], ["C", 0.85, 0.95, 0.1701], ["C", 0.75, 0.25, 0.1701], ["C", 0.05, 0.35, 0.1701], ["C", 0.95, 0.65, 0.1701], ["C", 0.25, 0.75, 0.1701], ["Si", 0.0, 0.0, 0.1361], ["Si", 0.3, 0.1, 0.1361], ["Si", 0.2, 0.4, 0.1361], ["Si", 0.5, 0.5, 0.1361], ["Si", 0.4, 0.8, 0.1361], ["Si", 0.7, 0.9, 0.1361], ["Si", 0.6, 0.2, 0.1361], ["Si", 0.9, 0.3, 0.1361], ["Si", 0.8, 0.6, 0.1361], ["Si", 0.1, 0.7, 0.1361], ["C", 0.25, 0.25, 0.1021], ["C", 0.35, 0.95, 0.1021], ["C", 0.45, 0.65, 0.1021], ["C", 0.55, 0.35, 0.1021], ["C", 0.65, 0.05, 0.1021], ["C", 0.75, 0.75, 0.1021], ["C", 0.85, 0.45, 0.1021], ["C", 0.95, 0.15, 0.1021], ["C", 0.05, 0.85, 0.1021], ["C", 0.15, 0.55, 0.1021], ["Si", 0.1024, 0.2, 0.0695], ["Si", 0.1991, 0.8964, 0.0689], ["Si", 0.2959, 0.5987, 0.0669], ["Si", 0.3986, 0.3009, 0.0694], ["Si", 0.5016, 0.9996, 0.0689], ["Si", 0.6038, 0.7023, 0.067], ["Si", 0.7003, 0.404, 0.0691], ["Si", 0.7973, 0.1018, 0.0696], ["Si", 0.8956, 0.8001, 0.0665], ["Si", 0.0031, 0.5022, 0.0663], ["C", 0.1505, 0.0475, 0.0365], ["C", 0.4491, 0.1514, 0.036], ["C", 0.3494, 0.4461, 0.0327], ["C", 0.6537, 0.5516, 0.0321], ["C", 0.5538, 0.8538, 0.0317], ["C", 0.8417, 0.9571, 0.0332], ["C", 0.7496, 0.2531, 0.0361], ["C", 0.059, 0.347, 0.0329], ["C", 0.9471, 0.6521, 0.029], ["C", 0.2436, 0.7495, 0.0311], ["Si", 0.9955, 0.0135, 0.0046], ["Si", 0.3048, 0.0819, 0.0044], ["Si", 0.2156, 0.3698, 0.9964], ["Si", 0.499, 0.5051, 0.0016], ["Si", 0.4012, 0.797, 0.0016], ["Si", 0.6913, 0.9343, 0.9954], ["Si", 0.5934, 0.2208, 0.0044], ["Si", 0.9046, 0.2903, 0.0043], ["Si", 0.8066, 0.5742, 0.9944], ["Si", 0.0849, 0.7292, 0.9937], ["O", 0.4162, 0.8111, 0.882], ["O", 0.5591, 0.334, 0.7728], ["La", 0.0661, 0.1919, 0.5937], ["O", 0.8584, 0.4192, 0.9758], ["O", 0.9385, 0.6396, 0.7499], ["La", 0.8092, 0.5755, 0.6015], ["O", 0.4453, 0.6496, 0.9753], ["O", 0.6283, 0.1674, 0.5562], ["O", 0.8397, 0.6034, 0.8575], ["O", 0.8738, 0.3186, 0.565], ["La", 0.0696, 0.5451, 0.8071], ["O", 0.1942, 0.4286, 0.8627], ["O", 0.3412, 0.5517, 0.7921], ["O", 0.8545, 0.3545, 0.708], ["O", 0.7335, 0.9327, 0.7005], ["O", 0.0369, 0.8859, 0.9752], ["La", 0.7093, 0.3876, 0.5078], ["Al", 0.2148, 0.9327, 0.7422], ["La", 0.9697, 0.7763, 0.5189], ["O", 0.6654, 0.3875, 0.6156], ["O", 0.7683, 0.6295, 0.9489], ["O", 0.1133, 0.0387, 0.4322], ["O", 0.7966, 0.1137, 0.6289], ["O", 0.8181, 0.6001, 0.5288], ["O", 0.1486, 0.411, 0.7472], ["O", 0.1094, 0.2721, 0.6559], ["La", 0.6901, 0.1862, 0.6983], ["O", 0.5031, 0.4476, 0.5276], ["O", 0.0028, 0.0218, 0.8152], ["O", 0.175, 0.713, 0.545], ["O", 0.0917, 0.6657, 0.9481], ["O", 0.6329, 0.0892, 0.9759], ["Al", 0.1556, 0.9449, 0.8369], ["O", 0.5784, 0.2177, 0.8699], ["O", 0.434, 0.6522, 0.5876], ["O", 0.2287, 0.0833, 0.8671], ["La", 0.3872, 0.4243, 0.7249], ["La", 0.2481, 0.7525, 0.6223], ["O", 0.2476, 0.7486, 0.4321], ["La", 0.4291, 0.4146, 0.6096], ["La", 0.738, 0.5, 0.76], ["O", 0.0045, 0.6678, 0.6365], ["La", 0.0478, 0.4923, 0.6875], ["O", 0.5695, 0.2313, 0.4613], ["O", 0.8411, 0.9439, 0.4322], ["O", 0.791, 0.2641, 0.433], ["La", 0.9125, 0.8954, 0.6518], ["La", 0.3025, 0.0876, 0.6653], ["O", 0.4977, 0.5189, 0.8686], ["O", 0.2526, 0.1138, 0.7368], ["O", 0.55, 0.3611, 0.9759], ["O", 0.0389, 0.9394, 0.7229], ["O", 0.257, 0.2108, 0.9757], ["O", 0.5444, 0.8459, 0.4312], ["O", 0.7931, 0.1128, 0.7604], ["O", 0.3161, 0.8541, 0.7032], ["O", 0.0614, 0.3546, 0.431], ["La", 0.8485, 0.8735, 0.7664], ["O", 0.356, 0.9436, 0.9761], ["O", 0.3538, 0.4538, 0.4315], ["La", 0.4582, 0.7341, 0.8142], ["O", 0.7065, 0.7521, 0.6328], ["O", 0.639, 0.7442, 0.7676], ["O", 0.2924, 0.237, 0.5754], ["O", 0.1083, 0.7805, 0.8606], ["O", 0.8818, 0.2772, 0.8898], ["O", 0.714, 0.877, 0.9496], ["O", 0.9539, 0.1527, 0.977], ["O", 0.2576, 0.8836, 0.7937], ["La", 0.4225, 0.1442, 0.5185], ["O", 0.6545, 0.5478, 0.4326], ["La", 0.3945, 0.6762, 0.5203], ["La", 0.5535, 0.7753, 0.6923], ["O", 0.9156, 0.3599, 0.8], ["O", 0.5794, 0.5445, 0.7054], ["O", 0.8674, 0.8708, 0.569], ["O", 0.4648, 0.2595, 0.6723], ["La", 0.41, 0.3379, 0.8315], ["O", 0.2065, 0.4363, 0.9514], ["O", 0.9514, 0.6525, 0.4318], ["O", 0.351, 0.0998, 0.4525], ["La", 0.0261, 0.2011, 0.7524], ["O", 0.4645, 0.903, 0.5299], ["O", 0.2845, 0.5393, 0.6604], ["Al", 0.7392, 0.2395, 0.5938], ["La", 0.8879, 0.7873, 0.8971], ["La", 0.7876, 0.1629, 0.8321], ["O", 0.7217, 0.9367, 0.8591], ["La", 0.5405, 0.9952, 0.9013], ["O", 0.4515, 0.9274, 0.6327], ["La", 0.1069, 0.2506, 0.9021], ["La", 0.6199, 0.9196, 0.5842], ["O", 0.1258, 0.9752, 0.622], ["La", 0.7156, 0.4498, 0.8976], ["La", 0.2774, 0.6238, 0.9028]]}, "structure_after_r2scan": {"lattice_angstrom": [[8.708, 4.354, 0.0], [-4.354, 8.708, 0.0], [0.0, 0.0, 31.988]], "sites_fractional": [["Si", 0.9813, 0.9951, 0.4047], ["Si", 0.2681, 0.0872, 0.413], ["Si", 0.2097, 0.4006, 0.4069], ["Si", 0.5047, 0.4991, 0.4071], ["Si", 0.3963, 0.8016, 0.407], ["Si", 0.6926, 0.8993, 0.4071], ["Si", 0.6339, 0.2096, 0.4145], ["Si", 0.924, 0.3067, 0.4038], ["Si", 0.8024, 0.6008, 0.407], ["Si", 0.1006, 0.7002, 0.4058], ["C", 0.2514, 0.2449, 0.376], ["C", 0.3425, 0.9511, 0.3755], ["C", 0.4507, 0.6498, 0.3747], ["C", 0.5579, 0.3466, 0.3769], ["C", 0.6496, 0.0554, 0.3766], ["C", 0.7483, 0.7495, 0.3744], ["C", 0.8565, 0.4544, 0.3734], ["C", 0.9506, 0.1501, 0.3719], ["C", 0.0451, 0.8472, 0.3731], ["C", 0.1534, 0.5501, 0.374], ["Si", 0.103, 0.1989, 0.3397], ["Si", 0.198, 0.8998, 0.34], ["Si", 0.3019, 0.6003, 0.3399], ["Si", 0.4035, 0.2958, 0.3421], ["Si", 0.4967, 0.0038, 0.342], ["Si", 0.5993, 0.6998, 0.3401], ["Si", 0.7026, 0.4, 0.3405], ["Si", 0.7979, 0.1014, 0.3399], ["Si", 0.8974, 0.7983, 0.3395], ["Si", 0.0035, 0.5022, 0.3393], ["C", 0.15, 0.05, 0.3063], ["C", 0.45, 0.15, 0.3063], ["C", 0.35, 0.45, 0.3063], ["C", 0.65, 0.55, 0.3063], ["C", 0.55, 0.85, 0.3063], ["C", 0.85, 0.95, 0.3063], ["C", 0.75, 0.25, 0.3063], ["C", 0.05, 0.35, 0.3063], ["C", 0.95, 0.65, 0.3063], ["C", 0.25, 0.75, 0.3063], ["Si", 0.0, 0.0, 0.2722], ["Si", 0.3, 0.1, 0.2722], ["Si", 0.2, 0.4, 0.2722], ["Si", 0.5, 0.5, 0.2722], ["Si", 0.4, 0.8, 0.2722], ["Si", 0.7, 0.9, 0.2722], ["Si", 0.6, 0.2, 0.2722], ["Si", 0.9, 0.3, 0.2722], ["Si", 0.8, 0.6, 0.2722], ["Si", 0.1, 0.7, 0.2722], ["C", 0.25, 0.25, 0.2382], ["C", 0.35, 0.95, 0.2382], ["C", 0.45, 0.65, 0.2382], ["C", 0.55, 0.35, 0.2382], ["C", 0.65, 0.05, 0.2382], ["C", 0.75, 0.75, 0.2382], ["C", 0.85, 0.45, 0.2382], ["C", 0.95, 0.15, 0.2382], ["C", 0.05, 0.85, 0.2382], ["C", 0.15, 0.55, 0.2382], ["Si", 0.1, 0.2, 0.2042], ["Si", 0.2, 0.9, 0.2042], ["Si", 0.3, 0.6, 0.2042], ["Si", 0.4, 0.3, 0.2042], ["Si", 0.5, 1.0, 0.2042], ["Si", 0.6, 0.7, 0.2042], ["Si", 0.7, 0.4, 0.2042], ["Si", 0.8, 0.1, 0.2042], ["Si", 0.9, 0.8, 0.2042], ["Si", 1.0, 0.5, 0.2042], ["C", 0.15, 0.05, 0.1701], ["C", 0.45, 0.15, 0.1701], ["C", 0.35, 0.45, 0.1701], ["C", 0.65, 0.55, 0.1701], ["C", 0.55, 0.85, 0.1701], ["C", 0.85, 0.95, 0.1701], ["C", 0.75, 0.25, 0.1701], ["C", 0.05, 0.35, 0.1701], ["C", 0.95, 0.65, 0.1701], ["C", 0.25, 0.75, 0.1701], ["Si", 0.0, 0.0, 0.1361], ["Si", 0.3, 0.1, 0.1361], ["Si", 0.2, 0.4, 0.1361], ["Si", 0.5, 0.5, 0.1361], ["Si", 0.4, 0.8, 0.1361], ["Si", 0.7, 0.9, 0.1361], ["Si", 0.6, 0.2, 0.1361], ["Si", 0.9, 0.3, 0.1361], ["Si", 0.8, 0.6, 0.1361], ["Si", 0.1, 0.7, 0.1361], ["C", 0.25, 0.25, 0.1021], ["C", 0.35, 0.95, 0.1021], ["C", 0.45, 0.65, 0.1021], ["C", 0.55, 0.35, 0.1021], ["C", 0.65, 0.05, 0.1021], ["C", 0.75, 0.75, 0.1021], ["C", 0.85, 0.45, 0.1021], ["C", 0.95, 0.15, 0.1021], ["C", 0.05, 0.85, 0.1021], ["C", 0.15, 0.55, 0.1021], ["Si", 0.1027, 0.1999, 0.0688], ["Si", 0.1991, 0.8964, 0.0689], ["Si", 0.2956, 0.5978, 0.0664], ["Si", 0.3974, 0.301, 0.0686], ["Si", 0.5022, 0.9992, 0.0685], ["Si", 0.6038, 0.702, 0.0667], ["Si", 0.7005, 0.4034, 0.0687], ["Si", 0.7972, 0.1009, 0.0691], ["Si", 0.8954, 0.8001, 0.0663], ["Si", 0.0032, 0.5011, 0.0658], ["C", 0.1503, 0.0465, 0.0368], ["C", 0.4489, 0.1506, 0.0366], ["C", 0.3459, 0.4452, 0.0318], ["C", 0.6532, 0.5509, 0.0328], ["C", 0.5541, 0.8531, 0.032], ["C", 0.8416, 0.9561, 0.0335], ["C", 0.7492, 0.252, 0.0364], ["C", 0.0584, 0.3458, 0.0328], ["C", 0.9467, 0.6516, 0.0305], ["C", 0.2447, 0.75, 0.0326], ["Si", 0.9957, 0.011, 0.0044], ["Si", 0.3051, 0.0805, 0.0047], ["Si", 0.2109, 0.3655, 0.9936], ["Si", 0.4984, 0.5042, 0.0021], ["Si", 0.4008, 0.7957, 0.0022], ["Si", 0.6918, 0.9333, 0.9947], ["Si", 0.5932, 0.2186, 0.0046], ["Si", 0.9043, 0.2887, 0.0041], ["Si", 0.8069, 0.5755, 0.9949], ["Si", 0.0869, 0.7266, 0.9958], ["O", 0.4213, 0.7922, 0.884], ["O", 0.6137, 0.3043, 0.7834], ["La", 0.111, 0.1269, 0.5912], ["O", 0.8565, 0.4196, 0.9771], ["O", 0.9764, 0.6279, 0.7486], ["La", 0.8239, 0.5446, 0.6049], ["O", 0.4442, 0.6481, 0.9769], ["O", 0.6649, 0.1204, 0.5592], ["O", 0.7823, 0.6124, 0.8572], ["O", 0.9187, 0.251, 0.5643], ["La", 0.1418, 0.5445, 0.7952], ["O", 0.2112, 0.4199, 0.8581], ["O", 0.3952, 0.5282, 0.7906], ["O", 0.9096, 0.311, 0.7098], ["O", 0.7696, 0.9016, 0.7065], ["O", 0.0378, 0.8806, 0.9765], ["La", 0.7483, 0.3273, 0.512], ["Al", 0.2477, 0.9049, 0.7497], ["La", 0.0103, 0.7033, 0.5229], ["O", 0.713, 0.3336, 0.618], ["O", 0.7687, 0.631, 0.95], ["O", 0.1131, 0.0393, 0.4319], ["O", 0.8388, 0.0581, 0.6303], ["O", 0.856, 0.5329, 0.5293], ["O", 0.1991, 0.3866, 0.7433], ["O", 0.1637, 0.2212, 0.6512], ["La", 0.7405, 0.1484, 0.6985], ["O", 0.5425, 0.3948, 0.5314], ["O", 0.0316, 0.0361, 0.8328], ["O", 0.2301, 0.6605, 0.5471], ["O", 0.1037, 0.6529, 0.9531], ["O", 0.6306, 0.0871, 0.9765], ["Al", 0.1807, 0.9282, 0.8451], ["O", 0.5887, 0.2143, 0.8759], ["O", 0.5048, 0.6119, 0.589], ["O", 0.2843, 0.0638, 0.8697], ["La", 0.4403, 0.3804, 0.727], ["La", 0.2962, 0.7059, 0.621], ["O", 0.2469, 0.7487, 0.4316], ["La", 0.4711, 0.3564, 0.6104], ["La", 0.7915, 0.4737, 0.7618], ["O", 0.0367, 0.6176, 0.6355], ["La", 0.0975, 0.4334, 0.68], ["O", 0.5835, 0.1941, 0.4611], ["O", 0.8401, 0.946, 0.4311], ["O", 0.793, 0.2651, 0.4319], ["La", 0.9569, 0.8434, 0.6603], ["La", 0.3366, 0.0403, 0.6719], ["O", 0.4988, 0.5029, 0.8746], ["O", 0.2948, 0.084, 0.7454], ["O", 0.5503, 0.3601, 0.9769], ["O", 0.0751, 0.9218, 0.7289], ["O", 0.2595, 0.207, 0.9759], ["O", 0.5455, 0.8479, 0.4307], ["O", 0.8352, 0.0894, 0.7641], ["O", 0.3533, 0.8219, 0.7128], ["O", 0.0628, 0.3552, 0.4309], ["La", 0.8763, 0.85, 0.7709], ["O", 0.3556, 0.9416, 0.9771], ["O", 0.3557, 0.4536, 0.4316], ["La", 0.5276, 0.696, 0.8252], ["O", 0.7472, 0.7203, 0.6413], ["O", 0.6812, 0.7096, 0.7692], ["O", 0.3354, 0.1803, 0.5737], ["O", 0.1067, 0.776, 0.8692], ["O", 0.8825, 0.273, 0.8894], ["O", 0.7166, 0.8784, 0.9491], ["O", 0.9525, 0.1503, 0.9776], ["O", 0.2567, 0.8427, 0.8009], ["La", 0.4594, 0.09, 0.5189], ["O", 0.6543, 0.5494, 0.4322], ["La", 0.4512, 0.6248, 0.5226], ["La", 0.5872, 0.7367, 0.699], ["O", 0.9692, 0.3543, 0.8017], ["O", 0.6267, 0.501, 0.7066], ["O", 0.8891, 0.7985, 0.5691], ["O", 0.508, 0.2097, 0.6747], ["La", 0.4303, 0.3211, 0.8338], ["O", 0.1943, 0.4192, 0.9473], ["O", 0.9527, 0.6522, 0.4321], ["O", 0.3448, 0.1004, 0.4553], ["La", 0.0646, 0.1801, 0.76], ["O", 0.5127, 0.8561, 0.5302], ["O", 0.334, 0.4934, 0.6586], ["Al", 0.7852, 0.1862, 0.5955], ["La", 0.8704, 0.7847, 0.8944], ["La", 0.7839, 0.1555, 0.8317], ["O", 0.7042, 0.9256, 0.8545], ["La", 0.5179, 0.9936, 0.8999], ["O", 0.4786, 0.8759, 0.6367], ["La", 0.1066, 0.2387, 0.89], ["La", 0.6553, 0.8757, 0.5894], ["O", 0.1638, 0.9194, 0.6257], ["La", 0.713, 0.4368, 0.9016], ["La", 0.2718, 0.6132, 0.9024]]}, "definitions": "The barrier for holes is the channel's valence edge less the insulator's, and that for electrons is the insulator's conduction edge less the channel's. By our own rule, the glass's valence edge passes over one filled level for every 20 anions, which in oxides usually puts it 0.2 to 0.7 eV under the highest, and with nitrogen can put it further. Its conduction edge passes over up to as many empty levels that are spread over fewer than ten atoms.", "run_times": ["r²SCAN and HSE06 on the channel's crystal in our DFT code (8 atoms): 9 s on 16 vCPUs (AMD EPYC).", "melt, quench and vibrations of the glass with PET-MAD, 6 runs (95 atoms): 807 to 944 s each on 4 vCPUs (Intel Xeon).", "r²SCAN relaxation of the glass in our DFT code, 6 runs (95 atoms): 131 to 1,472 s each on 16 vCPUs (AMD EPYC, Intel Xeon).", "levels of the glass in our DFT code, once with HSE06 and twice with dielectric-dependent PBE0, 6 runs (95 atoms): 270 to 1,296 s each on 16 vCPUs (AMD EPYC, Intel Xeon).", "melt and quench of the insulator on the channel with PET-MAD, 10 runs (225 atoms): 466 to 1,820 s each on 16 vCPUs (AMD EPYC, Intel Xeon).", "r²SCAN relaxation of the stack in our DFT code, 10 runs (225 atoms): 111 to 300 s each on 16 vCPUs (AMD EPYC, Intel Xeon)."]}